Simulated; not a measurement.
{"formula": "BaSrCd2O2S2", "space_group": "P3m1", "property": "band gap", "method": {"name": "HSE06, without phonons or spin–orbit coupling, but for the values that name the coupling", "program": "dft", "known_error": "In our tests on 150 semiconductors to which it gave 1 to 4 eV, HSE06 missed the measured gap by 0.3 eV on average, and was up to about 1 eV too narrow in ionic ones."}, "values": {"band_gap_eV": 3.04, "gap_type": "direct", "valence_top_at": "Γ", "conduction_bottom_at": "Γ", "least_direct_gap_eV": 3.04, "band_gap_with_spin_orbit_eV": 3.02}, "structure": {"cell": {"a": 4.124, "c": 12.358}, "sites": [["Ba", "1a", 0, 0, 0], ["Sr", "1b", "1/3", "2/3", 0.5002], ["Cd", "1c", "2/3", "1/3", 0.2751], ["Cd", "1c", "2/3", "1/3", 0.7587], ["O", "1c", "2/3", "1/3", 0.4468], ["O", "1c", "2/3", "1/3", 0.9306], ["S", "1a", 0, 0, 0.6787], ["S", "1b", "1/3", "2/3", 0.1953]], "relaxed_in": "r²SCAN", "starting_structure": "a calculated one from the Open Quantum Materials Database"}, "ground_state": {"method": "r²SCAN", "program": "dft", "energy_above_hull_meV_per_atom": 7, "band_gap_eV": 2.44, "magnetic_order": "none"}, "notes_on_the_results": {"notes": ["The gap with spin–orbit coupling is HSE06's, less the 0.02 eV that the coupling takes from the gap in r²SCAN on this structure."]}, "run_times": {"this_property": ["HSE06 single point with band energies (8 atoms, 72 k-points, bands at 1 k-point): 41 s on 16 vCPUs (Intel Xeon).", "r²SCAN+SOC single point with band energies (8 atoms, 72 k-points, with a search for the band edges over many further k-points): 24 s on 16 vCPUs (Intel Xeon).", "Together these used 17 vCPU-minutes.", "Of these, the runs added for a study of the band edges with spin–orbit coupling (methods run: r²SCAN+SOC) used 6.4 vCPU-minutes.", "A calculation may also rest on runs that weren't added for it."]}}